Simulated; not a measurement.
{"subject": "A step of wet etching: the Sn–O bond of Sn(OH)₃–OSn(OH)₃, attacked in water by HF, with no further water molecules", "context": "The cluster is a free molecule that stands for one site of SnO₂, with no lattice to hold it. A metal starts with at most four neighbours here, fewer than it has in many solids, and so may react far more easily than its film. Its levels include its uptake of water, which is taken to be fast, so they aren't like for like with a nonmetal's. It can take up only the case's own few waters, which it shares with any second metal, so it may still have too few. The etchant is met in dilute HF. Clusters and etchants are crossed systematically, so this needn't be a workable etch, and one step's rate isn't a film's etch rate.", "cluster_smiles": "[OH][Sn]([OH])([OH])[O:2][Sn:1]([OH])([OH])[OH]", "etchant_smiles": "[FH:3]", "numbered_atoms": "1 is the centre, 2 leaves it, and 3 or an atom like it attacks. Protons on N, O, S and halogens are free to move, so the names are of the starting forms.", "total_charge": 0, "method": {"search": "A learned potential (OrbMol-v2), with a correction for the solvent that we fitted to DFT, searched at random for the complexes, intermediates and saddles, with protons passing directly or by way of the other molecules. It kept only paths on which the named etchant breaks the named bond, though a water may bind the centre too, and which leave the cluster's other bonds whole. So an attack by another of the molecules, on another bond or on a capping group may be faster. It also left out structures with a further bridge to a metal, which can be much lower. Most of that search ran on a quicker network that we taught to copy the potential, which then refined the lowest. A second search tried more of the waters on each metal, and other ways of sharing them and their protons, at the minima and saddles of the likelier paths, and a third did so again at those that then seemed to decide the barrier. DFT converged those that seemed clearly lower, and ωB97M-V chose among them. B3LYP-D4 binds each of a metal's ligands about 10 kJ/mol more weakly than ωB97M-V. That, and its liking for H₃O⁺, were then allowed for in choosing those forms, the paths and the side wells. All structures are closed shells, so no path by way of radicals, or of the solid's own electrons and holes, was searched.", "structures_and_vibrations": "B3LYP-D4 in PySCF, in a C-PCM continuum of water with SMD's radii (but at least 2 Å for metals), then converged the lowest candidates, followed each saddle downhill to both its ends by relaxations in short steps, and gave the vibrations, by differences of its forces. Its basis is def2-SVP on H to F, and def2-TZVP on heavier atoms without the main groups' f functions, with diffuse functions on N, chalcogens and halogens. Every structure, vibration and energy here is from DFT or beyond. ", "energies": "Final energies are single points by PySCF, in the def2-TZVPD basis with density fitting, in SMD's continuum of water at 25 °C, with SMD18's radii for Br and I and at least 2 Å for each metal. Elements past Kr have def2's scalar-relativistic core potentials, and there is no other relativity, no spin–orbit coupling and no counterpoise correction. The second continuum is C-PCM, with 1.2 times the van der Waals radii (1.32 Å for H, and at least 2.4 Å for metals) and no surface tensions. The values in a vacuum are on the same structures. There most ions with two or more negative charges don't bind their last electrons, which only the basis holds in. CCSD(T) is a composite estimate of its basis limit in a vacuum, with ωB97M-V's solvation energy added: Hartree–Fock in quadruple zeta, MP2's correlation extrapolated from triple and quadruple zeta (both by PySCF), and Psi4's DLPNO-CCSD(T) less its local MP2 in triple zeta, with its normal cut-offs, but for a tight one on pairs and looser ones on triples. The bases are jun-cc-pV(n+d)Z for H, B to F and Al to Cl, cc-pwCVnZ for the d block, and aug-cc-pwCVnZ less its highest diffuse shell for the heavier p block, with core potentials from Cu on. The d block's outer cores and the heavier p block's d shells are correlated, and other cores are frozen. On 14 small reactions of ours, the local approximation was 0.014 eV (0.6% of their mean size) from canonical CCSD(T) on average, and at most 0.04 eV (3%), and bound every complex a little too weakly.", "charges_and_bond_orders": "Charges, Wiberg's bond orders (both in intrinsic atomic orbitals) and frontier levels are ωB97M-V's in SMD. Atoms are numbered by their lines in that point's own structure, and angles are in degrees.", "free_energies": "A free energy adds to each method's energy the zero-point and thermal terms of a rigid rotor and harmonic oscillator, with Grimme's free-rotor entropy for soft modes, at 1 mol/L. Each state is the lowest arrangement that was found for it, with no symmetry number or entropy of conformers, so values are for one bond. Changes of conformer and of hydrogen bonds, the moves of protons away from an intermediate's centre or within the reactants' and products' complexes, and a metal's uptake of water are all taken to be fast.", "barriers_and_rates": "The barrier is the largest rise in free energy along the path, from the separate reactants, their complex, or any intermediate that is reached before that rise's top. B3LYP-D4, with estimated thermal terms, judges which minima off the path are so reached. But where such a minimum seemed deep enough to raise the barrier, and its way in lay within about 30 kJ/mol of that top, ωB97M-V at 25 °C settles it for all methods. Every method's barrier is along the path that is lowest by ωB97M-V, which needn't be its own lowest. Rates are Eyring's, with no tunnelling or recrossing. The continuum is that of pure water at 25 °C at every temperature, which is a rough stand-in for a hot or concentrated bath, and its own entropy is counted in the energy. Bringing molecules together costs a gas's entropy here, so a barrier from the separate reactants probably grows too fast with temperature, by roughly 15 kJ/mol in 100 K, and these rates give no reliable activation energy."}, "known_errors": "These calculations missed their check against measurements, in every method. On 31 measured rates of molecules in water, ωB97M-V's barriers are 13 kJ/mol (17%) off on average, which is over a hundredfold in rate. It orders 49 of 53 clearly different pairs of molecules' rates rightly, but its differences are about as far off as the measured ones are large. Against 19 etch rates of Si, Ge and their compounds, each taken as one site's barrier, it's 27 kJ/mol (30%) off, and orders only 16 of 21 clear pairs rightly, so it doesn't predict selectivities. Its 22 activation energies are 30 kJ/mol (51%) too low on average. No molecule tested an oxidation, fluoride's attack on Si, or any bond of Si or Ge but Si–O, and nothing tested HfO₂, ZrO₂, a low-k film or any III–V compound but AlN. For metals, ωB97M-V's barriers are 15 kJ/mol (29%) too low on average for eight exchanges on dissolved Al and Ga. Against nine etch rates of metals' oxides they are 44 (54%) too low, and order only 8 of 14 clear pairs rightly. In our own tests, three new searches in place of the one, with an earlier and less thorough way of following them up, moved 102 barriers by 4 kJ/mol (6%) on average, 13 of them by over 10, and by at most 26. Converging and vibrating the structures again in a triple-zeta basis on every atom moved 21 smaller cases' barriers by 1.2 kJ/mol (1.4%) on average, and by at most 4. The forces leave out the grid's response. Adding it, on a finer grid, moved 34 structures' free energies by 0.3 kJ/mol on average (0.4% of a typical barrier), and by at most 3.", "separate_reactants": {"about": "The zero of every level is the cluster alone at 1 mol/L, and the etchant together with its waters at 1 mol/L, each in the continuum. Its metal has taken up no more water there, so the other levels include any that it then binds.", "cluster": {"centre": "Sn6", "centre's_charge": 2.04, "centre's_neighbours": [{"atoms": "Sn6–O5", "group": "O(Sn), which leaves", "length_ang": 1.967, "bond_order": 0.71, "charge": -1.03, "hydrogen_bonds_accepted": 0}, {"atoms": "Sn6–O7", "group": "OH", "length_ang": 1.975, "bond_order": 0.72, "charge": -0.91, "hydrogen_bonds_accepted": 0, "angle_from_the_leaving_atom": 105}, {"atoms": "Sn6–O8", "group": "OH", "length_ang": 1.995, "bond_order": 0.66, "charge": -0.9, "hydrogen_bonds_accepted": 1, "angle_from_the_leaving_atom": 103}, {"atoms": "Sn6–O9", "group": "OH", "length_ang": 1.979, "bond_order": 0.71, "charge": -0.91, "hydrogen_bonds_accepted": 0, "angle_from_the_leaving_atom": 114}], "highest_filled_eV": -11.376, "lowest_empty_eV": -0.592}, "etchant_with_its_waters": {"molecules": "HF", "highest_filled_eV": -14.328}}, "mechanism": "binding first: the metal takes a new group, beside its waters or in place of one, and the bond breaks afterwards", "lowest_path_found": [{"point": "the reactants' complex", "molecules": "Sn₂H₆O₇ + HF", "free_energy_at_25_C_kJ_per_mol": {"ωB97M-V": -0.8, "PBE0-D3(BJ)": -5.3, "r²SCAN-D4": -7.7, "LC-ωPBE-D3(BJ)": -0.6, "ωB97M-V in C-PCM": 3.6}, "energy_without_thermal_terms_by_ωB97M-V_kJ_per_mol": -44.2, "centre": "Sn6", "centre's_charge": 2.03, "centre's_neighbours": [{"atoms": "Sn6–O5", "group": "O(Sn), which leaves", "length_ang": 1.98, "bond_order": 0.67, "charge": -1.02, "hydrogen_bonds_accepted": 0}, {"atoms": "Sn6–O7", "group": "OH", "length_ang": 1.972, "bond_order": 0.73, "charge": -0.92, "hydrogen_bonds_accepted": 0, "angle_from_the_leaving_atom": 111}, {"atoms": "Sn6–O8", "group": "OH", "length_ang": 1.971, "bond_order": 0.74, "charge": -0.9, "hydrogen_bonds_accepted": 0, "angle_from_the_leaving_atom": 113}, {"atoms": "Sn6–O9", "group": "OH", "length_ang": 1.997, "bond_order": 0.66, "charge": -0.9, "hydrogen_bonds_accepted": 1, "angle_from_the_leaving_atom": 101}]}, {"point": "saddle 1", "what": "Between the two ends of its descents, Sn6–F10 forms and H17 moves from F10 to O1.", "unstable_mode_per_cm": "45i", "that_mode_mostly_changes": ["Sn6–F10"], "free_energy_at_25_C_kJ_per_mol": {"ωB97M-V": -2.3, "PBE0-D3(BJ)": -2.0, "r²SCAN-D4": -9.4, "LC-ωPBE-D3(BJ)": -1.5, "ωB97M-V in C-PCM": -2.7}, "energy_without_thermal_terms_by_ωB97M-V_kJ_per_mol": -42.7, "note": "By ωB97M-V, with the thermal terms, it lies under a neighbouring minimum, and so is no barrier from that side.", "centre": "Sn6", "centre's_charge": 2.0, "centre's_neighbours": [{"atoms": "Sn6–O5", "group": "O(Sn), which leaves", "length_ang": 1.977, "bond_order": 0.67, "charge": -1.02, "hydrogen_bonds_accepted": 0}, {"atoms": "Sn6–O7", "group": "OH", "length_ang": 1.982, "bond_order": 0.7, "charge": -0.92, "hydrogen_bonds_accepted": 0, "angle_from_the_leaving_atom": 113}, {"atoms": "Sn6–O8", "group": "OH", "length_ang": 1.984, "bond_order": 0.69, "charge": -0.93, "hydrogen_bonds_accepted": 0, "angle_from_the_leaving_atom": 99}, {"atoms": "Sn6–O9", "group": "OH", "length_ang": 1.983, "bond_order": 0.69, "charge": -0.92, "hydrogen_bonds_accepted": 0, "angle_from_the_leaving_atom": 114}, {"atoms": "Sn6–F10", "group": "FH", "length_ang": 2.741, "bond_order": 0.09, "charge": -0.55, "hydrogen_bonds_accepted": 0, "angle_from_the_leaving_atom": 85}], "other_changing_bonds": [{"atoms": "O1–H17", "length_ang": 1.381, "bond_order": 0.27}, {"atoms": "F10–H17", "length_ang": 1.028, "bond_order": 0.53}]}, {"point": "intermediate 1", "what": "an intermediate with the bond whole, and a new group other than water on the metal", "molecules": "Sn₂H₇O₇F", "free_energy_at_25_C_kJ_per_mol": {"ωB97M-V": -52.9, "PBE0-D3(BJ)": -48.5, "r²SCAN-D4": -59.9, "LC-ωPBE-D3(BJ)": -52.3, "ωB97M-V in C-PCM": -55.1}, "energy_without_thermal_terms_by_ωB97M-V_kJ_per_mol": -101.8, "centre": "Sn6", "centre's_charge": 2.04, "centre's_neighbours": [{"atoms": "Sn6–O5", "group": "O(Sn), which leaves", "length_ang": 1.983, "bond_order": 0.66, "charge": -1.03, "hydrogen_bonds_accepted": 0}, {"atoms": "Sn6–O7", "group": "OH₂", "length_ang": 2.228, "bond_order": 0.32, "charge": -0.72, "hydrogen_bonds_accepted": 0, "angle_from_the_leaving_atom": 92}, {"atoms": "Sn6–O8", "group": "OH", "length_ang": 1.985, "bond_order": 0.69, "charge": -0.92, "hydrogen_bonds_accepted": 0, "angle_from_the_leaving_atom": 118}, {"atoms": "Sn6–O9", "group": "OH", "length_ang": 1.986, "bond_order": 0.68, "charge": -0.93, "hydrogen_bonds_accepted": 0, "angle_from_the_leaving_atom": 116}, {"atoms": "Sn6–F10", "group": "F", "length_ang": 2.01, "bond_order": 0.47, "charge": -0.68, "hydrogen_bonds_accepted": 0, "angle_from_the_leaving_atom": 92}]}, {"point": "saddle 2", "what": "Between the two ends of its descents, H16 moves from O9 to O5.", "unstable_mode_per_cm": "1306i", "that_mode_mostly_changes": ["O9–H16", "O5–H16"], "free_energy_at_25_C_kJ_per_mol": {"ωB97M-V": 13.5, "PBE0-D3(BJ)": 11.3, "r²SCAN-D4": -3.1, "LC-ωPBE-D3(BJ)": 12.0, "ωB97M-V in C-PCM": 11.3}, "energy_without_thermal_terms_by_ωB97M-V_kJ_per_mol": -23.4, "centre": "Sn6", "centre's_charge": 2.06, "centre's_neighbours": [{"atoms": "Sn6–O5", "group": "OH(Sn), which leaves", "length_ang": 2.082, "bond_order": 0.47, "charge": -0.93, "hydrogen_bonds_accepted": 0}, {"atoms": "Sn6–O7", "group": "OH", "length_ang": 1.978, "bond_order": 0.71, "charge": -0.91, "hydrogen_bonds_accepted": 0, "angle_from_the_leaving_atom": 121}, {"atoms": "Sn6–O8", "group": "OH", "length_ang": 1.974, "bond_order": 0.71, "charge": -0.91, "hydrogen_bonds_accepted": 0, "angle_from_the_leaving_atom": 115}, {"atoms": "Sn6–O9", "group": "OH", "length_ang": 2.144, "bond_order": 0.42, "charge": -0.84, "hydrogen_bonds_accepted": 1, "angle_from_the_leaving_atom": 66}, {"atoms": "Sn6–F10", "group": "F", "length_ang": 2.009, "bond_order": 0.47, "charge": -0.64, "hydrogen_bonds_accepted": 1, "angle_from_the_leaving_atom": 90}], "other_changing_bonds": [{"atoms": "O5–H16", "length_ang": 1.185, "bond_order": 0.44}, {"atoms": "O9–H16", "length_ang": 1.281, "bond_order": 0.37}]}, {"point": "intermediate 2", "what": "an intermediate with the bond whole, and a new group other than water on the metal", "molecules": "Sn₂H₇O₇F", "free_energy_at_25_C_kJ_per_mol": {"ωB97M-V": -48.6, "PBE0-D3(BJ)": -44.1, "r²SCAN-D4": -54.2, "LC-ωPBE-D3(BJ)": -48.1, "ωB97M-V in C-PCM": -45.3}, "energy_without_thermal_terms_by_ωB97M-V_kJ_per_mol": -92.8, "centre": "Sn6", "centre's_charge": 2.04, "centre's_neighbours": [{"atoms": "Sn6–O5", "group": "OH(Sn), which leaves", "length_ang": 2.199, "bond_order": 0.33, "charge": -0.85, "hydrogen_bonds_accepted": 0}, {"atoms": "Sn6–O7", "group": "OH", "length_ang": 1.986, "bond_order": 0.69, "charge": -0.93, "hydrogen_bonds_accepted": 0, "angle_from_the_leaving_atom": 84}, {"atoms": "Sn6–O8", "group": "OH", "length_ang": 1.986, "bond_order": 0.68, "charge": -0.93, "hydrogen_bonds_accepted": 0, "angle_from_the_leaving_atom": 90}, {"atoms": "Sn6–O9", "group": "OH", "length_ang": 1.999, "bond_order": 0.63, "charge": -0.89, "hydrogen_bonds_accepted": 1, "angle_from_the_leaving_atom": 84}, {"atoms": "Sn6–F10", "group": "F", "length_ang": 2.006, "bond_order": 0.48, "charge": -0.67, "hydrogen_bonds_accepted": 0, "angle_from_the_leaving_atom": 179}], "imaginary_modes_counted_as_real_per_cm": ["30i"]}, {"point": "saddle 3", "what": "Between the two ends of its descents, Sn6–O5 breaks.", "unstable_mode_per_cm": "74i", "that_mode_mostly_changes": ["O5–Sn6"], "free_energy_at_25_C_kJ_per_mol": {"ωB97M-V": -2.4, "PBE0-D3(BJ)": -3.6, "r²SCAN-D4": -9.6, "LC-ωPBE-D3(BJ)": -0.8, "ωB97M-V in C-PCM": 2.6}, "energy_without_thermal_terms_by_ωB97M-V_kJ_per_mol": -52.7, "centre": "Sn6", "centre's_charge": 2.07, "centre's_neighbours": [{"atoms": "Sn6–O5", "group": "OH(Sn), which leaves", "length_ang": 3.29, "bond_order": 0.04, "charge": -0.9, "hydrogen_bonds_accepted": 1}, {"atoms": "Sn6–O7", "group": "OH", "length_ang": 1.971, "bond_order": 0.72, "charge": -0.91, "hydrogen_bonds_accepted": 0, "angle_from_the_leaving_atom": 61}, {"atoms": "Sn6–O8", "group": "OH", "length_ang": 1.988, "bond_order": 0.67, "charge": -0.88, "hydrogen_bonds_accepted": 1, "angle_from_the_leaving_atom": 86}, {"atoms": "Sn6–O9", "group": "OH", "length_ang": 1.96, "bond_order": 0.76, "charge": -0.92, "hydrogen_bonds_accepted": 0, "angle_from_the_leaving_atom": 84}, {"atoms": "Sn6–F10", "group": "F", "length_ang": 1.956, "bond_order": 0.56, "charge": -0.63, "hydrogen_bonds_accepted": 0, "angle_from_the_leaving_atom": 162}]}, {"point": "the products' complex", "molecules": "SnH₄O₄ + SnH₃O₃F", "free_energy_at_25_C_kJ_per_mol": {"ωB97M-V": -8.3, "PBE0-D3(BJ)": -11.2, "r²SCAN-D4": -15.0, "LC-ωPBE-D3(BJ)": -7.6, "ωB97M-V in C-PCM": 7.5}, "energy_without_thermal_terms_by_ωB97M-V_kJ_per_mol": -57.2, "centre": "Sn6", "centre's_charge": 2.07, "centre's_neighbours": [{"atoms": "Sn6–O5", "group": "OH(Sn), which leaves", "length_ang": 3.878, "bond_order": 0, "charge": -0.88, "hydrogen_bonds_accepted": 1}, {"atoms": "Sn6–O7", "group": "OH", "length_ang": 1.965, "bond_order": 0.74, "charge": -0.92, "hydrogen_bonds_accepted": 0}, {"atoms": "Sn6–O8", "group": "OH", "length_ang": 1.961, "bond_order": 0.76, "charge": -0.92, "hydrogen_bonds_accepted": 0}, {"atoms": "Sn6–O9", "group": "OH", "length_ang": 1.961, "bond_order": 0.76, "charge": -0.89, "hydrogen_bonds_accepted": 0}, {"atoms": "Sn6–F10", "group": "F", "length_ang": 1.99, "bond_order": 0.49, "charge": -0.63, "hydrogen_bonds_accepted": 1}]}], "barrier": {"at_25_C_kJ_per_mol": {"ωB97M-V": 66.4, "PBE0-D3(BJ)": 59.8, "r²SCAN-D4": 56.9, "LC-ωPBE-D3(BJ)": 64.3, "ωB97M-V in C-PCM": 66.5}, "range_over_the_methods_kJ_per_mol": 9.6, "that_range_as_percent_of_ωB97M-V's_barrier": 14, "by_ωB97M-V_it_runs": "from intermediate 1 to saddle 2", "its_parts_by_ωB97M-V_kJ_per_mol": {"energy_in_a_vacuum": 52.0, "the_continuum": 26.4, "zero_point_energy": -12.2, "thermal_enthalpy": -1.1, "minus_T_times_entropy": 1.4}, "the_same_rise_by_the_structures'_B3LYP-D4_kJ_per_mol": 66.3}, "rates": [{"celsius": 25, "barrier_by_ωB97M-V_kJ_per_mol": 66.4, "log10_of_the_rate_per_second_with_1_mol_per_L_of_etchant": {"ωB97M-V": 1.2, "PBE0-D3(BJ)": 2.3, "r²SCAN-D4": 2.8, "LC-ωPBE-D3(BJ)": 1.5, "ωB97M-V in C-PCM": 1.1}}, {"celsius": 80, "barrier_by_ωB97M-V_kJ_per_mol": 66.8, "log10_of_the_rate_per_second_with_1_mol_per_L_of_etchant": {"ωB97M-V": 3.0, "PBE0-D3(BJ)": 4.0, "r²SCAN-D4": 4.4, "LC-ωPBE-D3(BJ)": 3.3, "ωB97M-V in C-PCM": 3.0}}], "net_reaction": {"about": "That bond's reaction with the neutral reagent, between separate molecules in the continuum with no explicit water, each at 1 mol/L but for water, which is pure. Against eight measured equilibria, ωB97M-V's net reactions are 28 kJ/mol (109%) too favourable for the four in which HF replaces a borate's OH, and 6 (47%) off on average for the rest. Against the NBS tables (Wagman et al., J. Phys. Chem. Ref. Data 11, Suppl. 2, 1982), ωB97M-V in SMD hydrates a lone HF 14 kJ/mol (43%) too weakly, and a water 4 kJ/mol (16%) too strongly, which by itself makes the side with HF too high.", "smiles": "F + [OH][Sn]([OH])([OH])[O][Sn]([OH])([OH])[OH] >> [OH][Sn]([OH])([OH])[F] + [OH][Sn]([OH])([OH])[OH]", "free_energy_at_25_C_kJ_per_mol": {"ωB97M-V": -36.4, "PBE0-D3(BJ)": -34.4, "r²SCAN-D4": -37.4, "LC-ωPBE-D3(BJ)": -36.9, "CCSD(T)": -28.8, "ωB97M-V in C-PCM": -29.8}, "energy_without_thermal_terms_by_ωB97M-V_kJ_per_mol": -13.9}, "other_saddles_or_held_points": {"about": "These are the structures' own B3LYP-D4 energies, with no thermal terms, above the reactants' complex. None is on the paths above.", "list": [{"between": ["the reactants' complex", "intermediate 2"], "is_a_saddle": true, "energy_kJ_per_mol": 37.8, "changing_bonds_ang": ["O–H 1.18", "Sn–F 2.50", "F–H 1.18"]}]}, "starts_in_the_search": 10357, "series": ["M(OH)₃–OM(OH)₃, in which what changes is the element M", "Sn(OH)₃ bound to a metal through O, in which what changes is the group that leaves", "Sn(OH)₃–OSn(OH)₃ with each etchant"], "structures_ang": {"the separate cluster": ["O -0.421 2.334 -2.634", "Sn 0.180 0.632 -1.827", "O -1.184 -0.805 -1.900", "O 1.748 0.266 -2.974", "O 0.705 0.895 0.064", "Sn 0.072 -0.106 1.635", "O -0.636 1.274 2.857", "O -1.339 -1.302 0.886", "O 1.493 -1.067 2.622", "H -1.204 2.687 -2.177", "H -1.347 -1.128 -0.982", "H 2.152 -0.593 -2.761", "H -0.697 0.946 3.771", "H -1.331 -2.187 1.290", "H 1.810 -1.846 2.132"], "the reactants' complex": ["O 2.340 -1.466 -2.352", "Sn 1.250 -0.334 -1.170", "O 0.079 0.720 -2.411", "O 2.308 0.844 0.015", "O -0.081 -1.318 -0.100", "Sn -0.987 -0.555 1.486", "O -2.622 0.415 0.963", "O -1.636 -1.941 2.729", "O 0.460 0.614 2.212", "F -2.055 1.560 -1.547", "H 3.029 -1.940 -1.854", "H 0.558 1.378 -2.945", "H 1.809 0.934 0.860", "H -2.480 0.850 0.095", "H -0.906 -2.368 3.210", "H 0.111 1.372 2.712", "H -1.178 1.233 -1.903"], "saddle 1": ["O 1.990 0.119 1.044", "Sn 0.267 -0.623 1.781", "O -0.390 0.731 3.054", "O 0.544 -2.333 2.721", "O -0.767 -0.872 0.138", "Sn -0.999 0.181 -1.520", "O -0.095 -0.622 -3.091", "O -2.922 -0.184 -1.851", "O -0.916 2.145 -1.259", "F 1.658 0.793 -1.239", "H 2.436 0.768 1.617", "H -1.000 0.344 3.707", "H 0.655 -3.069 2.093", "H 0.865 -0.477 -3.031", "H -3.206 0.128 -2.726", "H 0.012 2.426 -1.175", "H 1.866 0.544 -0.264"], "intermediate 1": ["O -0.760 0.954 1.820", "Sn 0.902 -0.163 1.736", "O 2.502 0.827 2.334", "O 0.914 -1.686 2.990", "O 0.979 -0.687 -0.153", "Sn -0.064 -0.128 -1.744", "O -1.834 0.424 -0.508", "O -1.343 -1.424 -2.534", "O -0.058 1.812 -2.170", "F 1.433 -0.603 -2.999", "H -1.224 0.901 2.674", "H 2.661 1.614 1.785", "H 0.213 -2.328 2.784", "H -2.496 -0.286 -0.446", "H -0.921 -1.926 -3.250", "H 0.686 2.027 -2.757", "H -1.590 0.674 0.437"], "saddle 2": ["O -0.075 -1.761 -2.132", "Sn -0.523 -2.025 -0.225", "O -2.431 -2.355 0.144", "O 0.275 -3.618 0.617", "O 0.141 -0.352 0.643", "Sn 0.637 1.549 -0.044", "O -0.765 2.788 -0.687", "O 2.485 2.131 0.334", "O -0.113 1.511 1.965", "F 1.113 0.778 -1.836", "H 0.366 -0.889 -2.229", "H -3.005 -1.711 -0.307", "H 1.243 -3.635 0.521", "H -0.721 2.894 -1.653", "H 2.563 2.469 1.243", "H -0.206 0.295 1.574", "H -0.984 1.932 2.072"], "intermediate 2": ["O 1.484 3.308 -0.339", "Sn 0.201 1.886 -0.784", "O -1.501 2.872 -0.762", "O 0.565 0.745 -2.339", "O 0.210 0.493 0.713", "Sn -0.204 -1.667 0.706", "O 0.861 -1.674 2.382", "O -2.154 -1.290 0.712", "O 0.760 -1.642 -1.045", "F -0.545 -3.644 0.682", "H 2.405 2.994 -0.387", "H -2.239 2.326 -1.088", "H 0.661 -0.189 -2.007", "H 0.241 0.873 1.610", "H -2.316 -0.332 0.704", "H 0.672 -2.488 -1.516", "H 0.899 -2.570 2.757"], "saddle 3": ["O -1.623 -0.470 1.432", "Sn -1.736 -0.120 -0.532", "O -1.248 1.728 -0.998", "O -3.490 -0.425 -1.376", "O -0.198 -1.236 -1.137", "Sn 2.156 0.226 0.637", "O 2.661 -1.033 -0.794", "O 1.396 1.933 -0.043", "O 1.072 -0.369 2.157", "F 3.886 0.623 1.458", "H -2.229 0.085 1.953", "H -0.325 1.894 -0.683", "H -3.867 -1.290 -1.137", "H 1.820 -1.280 -1.234", "H 1.918 2.288 -0.784", "H 0.105 -0.391 1.940", "H -0.298 -2.163 -0.859"], "the products' complex": ["O -0.749 -0.850 1.800", "Sn -0.690 -1.811 0.057", "O -1.156 -3.726 0.126", "O -1.911 -0.823 -1.138", "O 1.215 -1.643 -0.495", "Sn 0.648 2.172 -0.094", "O 2.062 0.981 -0.759", "O -0.095 1.828 1.687", "O 1.072 4.083 -0.213", "F -0.884 1.828 -1.316", "H -0.254 -1.311 2.499", "H -2.104 -3.858 0.306", "H -1.615 0.106 -1.248", "H 1.780 0.032 -0.678", "H -0.325 0.865 1.771", "H 1.419 -2.164 -1.291", "H 1.586 4.288 -1.015"]}, "run_times": ["search by a learned potential (OrbMol-v2) plus a model of solvation, 4 runs (15 to 17 atoms): 139 to 1,119 s each on 16 vCPUs (AMD EPYC).", "convergence of saddles, with the descents to their ends, by B3LYP-D4 in C-PCM water, in PySCF, 4 runs (17 atoms): 456 to 735 s each on 8 vCPUs (AMD EPYC, Intel Xeon).", "relaxation of the lowest candidates by B3LYP-D4 in C-PCM water, in PySCF, 6 runs (15 to 17 atoms): 266 to 459 s each on 8 vCPUs (AMD EPYC, Intel Xeon).", "vibrations by B3LYP-D4 in C-PCM water, in PySCF, 9 runs (15 to 17 atoms): 254 to 441 s each on 16 vCPUs (AMD EPYC, Intel Xeon).", "def2-TZVPD single points in PySCF, in four functionals in SMD water, and in ωB97M-V also in C-PCM and a vacuum, 13 runs (2 to 17 atoms): 11 to 765 s each on 4 vCPUs (AMD EPYC, Intel Xeon).", "search by a learned potential (OrbMol-v2) plus a model of solvation, 3 runs (2 to 9 atoms): 11 to 213 s each on 4 vCPUs (AMD EPYC).", "relaxation of the lowest candidates by B3LYP-D4 in C-PCM water, in PySCF, 3 runs (2 to 9 atoms): 12 to 130 s each on 4 vCPUs (AMD EPYC).", "vibrations by B3LYP-D4 in C-PCM water, in PySCF, 3 runs (2 to 9 atoms): 7 to 149 s each on 4 vCPUs (AMD EPYC, Intel Xeon)."]}